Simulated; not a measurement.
{"formula": "AgWAsO6", "space_group": "P-31c", "property": "spin–orbit splittings at the band edges", "method": {"name": "r²SCAN with spin–orbit coupling", "program": "dft", "known_error": "In our tests on 11 semiconductors with no atom heavier than tellurium, r²SCAN's split-off energies were typically 5% under the measured ones (in Carrier and Wei, arXiv:cond-mat/0403409), while its gaps are usually too narrow, and its spin splittings have had only one test against measurement (Sakano et al., arXiv:1205.3005)."}, "notes": ["The bands, and so the gap, were made self-consistent with spin–orbit coupling, with no atom moved.", "The crystal has an inversion, which with time reversal keeps every level twofold, so no band's spins are split.", "The remaining notes are on the crystal's structure and ground state.", "r²SCAN puts Cu's and Ag's filled d levels too high, so such a compound's gap is typically 0.8 to 1.5 eV too narrow, and can close."], "structure": {"cell": {"a": 5.051, "c": 10.262}, "sites": [["Ag", "2b", 0, 0, 0], ["W", "2c", "1/3", "2/3", 0.25], ["As", "2d", "2/3", "1/3", 0.25], ["O", "12i", 0.0123, 0.3911, 0.6485]], "relaxed_in": "r²SCAN", "starting_structure": "a calculated one from the Alexandria database"}, "values": {"r²SCAN_gap_without_the_coupling_eV": 0.48, "r²SCAN_gap_with_the_coupling_eV": 0.45, "valence_top_at": "M", "conduction_bottom_at": "Γ", "valence_spin_splitting_meV": 0, "valence_spin_splitting_coefficient_α_eV_Å": 0, "conduction_spin_splitting_meV": 0, "conduction_spin_splitting_coefficient_α_eV_Å": 0}, "ground_state": {"method": "r²SCAN", "program": "dft", "energy_above_hull_meV_per_atom": 100, "magnetic_order": "none"}, "notes_on_the_results": {"notes": ["Without the coupling, neither edge is a threefold level that lies clear of the other bands, so no split-off energy is given."]}, "run_times": {"this_property": ["r²SCAN+SOC single point with band energies (18 atoms, 75 k-points, with a search for the band edges over many further k-points): 22 s on 16 vCPUs (AMD EPYC)."]}}